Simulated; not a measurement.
{"formula": "Bi12GeO20", "space_group": "I23", "property": "the electronic and static permittivities, Born charges and optical vibrations at Γ", "method": {"name": "the dielectric response, starting from the crystal as relaxed in r²SCAN0", "program": "our DFT code", "run_in": "r²SCAN0", "by_quantity": ["birefringence: r²SCAN0, of the electrons alone, at long wavelengths; in size", "refractive index: r²SCAN0, of the electrons alone, at long wavelengths"], "in_general": "Perturbation theory gives the electronic permittivity and, except in most magnets, the Born charges. Where it can't take the ground state's functional, another stands in. Harmonic vibrations give the ions' part. Against measurements, r²SCAN's electronic permittivity was typically 5% off (HSE06's 2%), at worst 31% high or 66% low, and the top frequency 3%. Across 120 crystals, r²SCAN's static permittivity was typically 4% off below 20, and 21% above. Our DFT code gives the electrons' response and force constants. A repeat uses VASP. Our own scripts take slopes where runs give only forces or Berry phases, impose symmetry and sum rules, find the modes, and apply Gonze and Lee's formulas.", "caveats": ["Our DFT code calculated the response to a field and the vibrations at Γ by perturbation theory in r²SCAN0, for the relaxed crystal. The force constants come from a coarser k-mesh than usual, and are corrected by the change that r²SCAN shows between the two. The field's k-mesh was a little too coarse. So the response is corrected by two thirds of the change that r²SCAN shows from that mesh to a converged one, since HSE06's electronic permittivity changed by about that share in our tests."]}, "values": {"electronic_permittivity": 5.04, "static_permittivity": 40.5, "refractive_index": 2.246, "birefringence": 0, "lowest_optical_vibration_at_Γ_in_cm⁻¹": 41, "highest_vibration_at_Γ_without_the_longitudinal_shift_in_cm⁻¹": 748, "highest_vibration_at_Γ_with_the_longitudinal_shift_in_cm⁻¹": 748}, "structure": {"cell": {"a": 10.138}, "sites": [["Bi", "24f", 0.0174, 0.176, 0.6815], ["Ge", "2a", 0, 0, 0], ["O", "8c", 0.1, 0.1, 0.1], ["O", "8c", 0.3064, 0.3064, 0.3064], ["O", "24f", 0.0145, 0.365, 0.254]], "relaxed_in": "r²SCAN0", "starting_structure": "a measured one from the Crystallography Open Database"}, "notes_on_the_results": {"notes": ["Our DFT code calculated the response to a field and the vibrations at Γ by perturbation theory in r²SCAN0, for the relaxed crystal. The force constants come from a coarser k-mesh than usual, and are corrected by the change that r²SCAN shows between the two. The field's k-mesh was a little too coarse. So the response is corrected by two thirds of the change that r²SCAN shows from that mesh to a converged one, since HSE06's electronic permittivity changed by about that share in our tests. Uncorrected, its mean is 4.95.", "Electronic permittivity ε∞, with the ions held: 5.04. Well below the gap and above the vibrations, the mean gives a refractive index of 2.246.", "Born charges in e, as means over directions: Bi +4.27 (principal values +3.40, +4.37 and +5.04), Ge +3.29, O1 −2.63, O2 −2.83 (principal values −3.61, −3.61 and −1.26), O3 −2.72 (principal values −4.12, −2.48 and −1.57).", "Static permittivity, with the ions free and the cell held: 40.5. Of the 35.5 that the ions add to the mean, 9.10 comes from the vibration at 99 cm⁻¹ (kinetic energy 72% Bi and 21% O), 8.19 from that at 41 cm⁻¹ (90% Bi) and 3.22 from that at 106 cm⁻¹ (63% Bi, 26% O and 12% Ge). The polar vibrations' mean frequency, weighted by what each adds and taken over inverse squares, is 67 cm⁻¹.", "Optical vibrations at Γ, without the longitudinal shift, run from 41 to 748 cm⁻¹, and number 96. The lowest one's kinetic energy is 90% Bi, and the highest one's 100% O. With the field that a long polar wave brings, the polar vibrations reach 724 cm⁻¹ at most, so the highest frequency is still the 748 of one that isn't polar."]}, "run_times": {"this_calculation": ["Our DFT code, r²SCAN0 DFPT Γ-point phonons with their ground state (33 atoms, 2×2×2 k-mesh): 22 min on 32 vCPUs (AMD EPYC).", "Our DFT code, r²SCAN DFPT Γ-point phonons with their ground state, 2 runs (33 atoms): 5.0 min (2×2×2 k-mesh) and 8.3 min (3×3×3 k-mesh) on 16 vCPUs (AMD EPYC).", "Our DFT code, r²SCAN0 single point (33 atoms, 2×2×2 k-mesh): 37 s on 16 vCPUs (AMD EPYC).", "Our DFT code, r²SCAN0 DFPT permittivity and Born charges with their ground state (33 atoms, 2×2×2 k-mesh): 5.8 min on 32 vCPUs (Intel Xeon).", "Our DFT code, r²SCAN DFPT permittivity and Born charges with their ground state, 2 runs (33 atoms): 69 s (2×2×2 k-mesh) and 2.3 min (3×3×3 k-mesh, 4×4×4 k-mesh for the field's response in a reduced basis) on 16 vCPUs.", "Together these used 20 vCPU-hours."]}}